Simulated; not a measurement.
{"film": "Ir", "face": "Ir(211)", "precursor": "Ir(acac)(CO)2", "co_reactants": ["Si2H6"], "abbreviations": {"Hacac": "acetylacetone (enol), C5H8O2", "acac": "acetylacetonate, C5H7O2"}, "about": "A calculated cycle of thermal atomic layer deposition (ALD), in growth on one face of the film itself, so it says nothing of nucleation on another material. Its values are calculated, and use a measurement only where they say so. The precursor and the process may never have been tried, and volatility wasn't calculated. * marks an adsorbed species, (g) a gas and (s) a solid. Formulas show which atoms are joined, and no multiple bonds.", "caveat": "In rev-vdW-DF2's tests of this slab with Cl, CO and an adatom, a finer k-mesh than the energies' moved an energy of adsorption by up to 0.008 eV (0.4%), a wider cell (where the site was the same) by 0.009 eV (0.5%), and more held layers by 0.02 eV (1.2%), where the percentages are of those energies' mean size.", "series": ["Thermal ALD on Ir(211) with Si2H6, in which the metal's precursor changes", "Thermal ALD on Ir(211) from Ir(acac)(CO)2, in which the co-reactant changes", "Thermal ALD from Ir(acac)(CO)2 and Si2H6, in which the film or its face changes"], "conditions": "Ir(acac)(CO)2 at 10 Pa for 2 s, then Si2H6 at 100 Pa for 10 s, each followed by 5 s in vacuum.", "method": {"slab": "The slab was cut from the crystal at rev-vdW-DF2's lattice (a = 3.859 Å), and is 8.5 Å thick, with its lowest 50% of atoms held. It has (111) terraces three atoms wide, between (100) steps.", "dft": "Plane-wave PAW DFT in our DFT code. Each adsorbed fragment and each step was calculated alone on a slab about 11 to 14 Å wide. Learned potentials proposed poses and paths, and rev-vdW-DF2 gave the structures and the adsorbates' harmonic vibrations. r²SCAN+rVV10, optB88-vdW and RPBE are single points on those. optB88-vdW is close kin to rev-vdW-DF2, so their agreement shows little. RPBE has no dispersion, and can leave a molecule unbound on those structures, which acts as a false barrier to its landing, so its kinetics means little for bulky precursors.", "network": "The steps were listed by rule: the loss of each ligand, the scissions of small fragments, chosen transfers of H and of ligands, and the ways to volatile products. A step outside that list may be faster. A metal complex or silane that any of our cycles doses is taken only in the pose in which it lands, even where a step makes it on the face. Some have a form that is lower by 0.2 to about 2 eV, so such a step can be far too slow. A larger ligand breaks down only by the one or two routes that a rough search with the learned potential PET-MAD found easiest, and takes H in one order. That choice matters: for one Ru precursor, adding other cycles' carbon fragments cut the growth 7 to 600 times, and the precursor's own deposition thousands of times.", "rates": "Harmonic transition-state theory, on the adsorbates' own modes less a saddle's lowest, with those under 50 cm⁻¹ raised to that, and ideal gases with their full entropy. There's no tunnelling, and equivalent paths count once. Diffusion and a molecule's landing in its adsorbed state are assumed to have no barrier. An atom joins or leaves a solid, with no barrier, as a bare adatom. On a flat face a lone one usually lies well above the solid, so the last ligand may leave more easily at a real step or island. A metal atom can also do so with one of the face's O, as at a kink, and in a further run with one halogen. Either can give etching, which may or may not be real. Where DFT's layers of a compound film's own elements, or of Al or Zn, gather into islands, atoms also pass straight between those and the solids, which can speed etching as well as growth, though a step's values are a lone adatom's. Other atoms first have to leave theirs.", "simulation": "Our own mean-field rate equations, with 15 sites a nm² and nothing fitted to measurements, ran from the clean face for up to 100 cycles. Residues can go on building up for thousands, so even a growth that isn't marked as still changing may later fall, or stop. By-products never return, one with a metal, Si or B but no C or H leaves no faster than its vapour pressure in that functional allows (where it isn't also a reactant, and the calculated solids and 100 Pa of O2 can make it up; RPBE's is often many powers of ten above the others', and can give false etching), and the face keeps its structure. In a cycle, residues stay on top and block the face, and a solid that their chemical potentials favour is only noted. The precursor was also run by itself, on the steps that all its cycles on this face share, and once more with its metal's carbides, nitrides, oxides and phosphides free to grow and one atomic layer of the film within reach. Any carbon of its own can also become graphite, with no barrier, in a third such run, and in no other. In those three its own O, and its N except on a nitride, are crowded as its other fragments are. No other solid has a surface of its own, so the model can miss the growth of an oxide that ends a real window. The cycles ended sooner only where they repeated exactly, or were very slow to integrate. Any others are marked as still changing if their deposit varied by over 5% plus 0.005 atoms a nm² in the last 30, unless they swing. A swing's mean can depend on the time steps. Si or B that nothing takes up stays adsorbed, so its dose limits itself by assumption. Bare foreign adatoms that are under 1e-20 a site name no solid, unless the face also holds islands of them, or bare carbon chains.", "crowding": "A fragment's binding weakens as in DFT's layers of it, or of one with the same two or more atoms other than H, and steeply beyond the densest, which a small cell can make too sharp for a large ligand. Any other, and NH3, is raised by the layer's spreading pressure times its van der Waals footprint, and if it's volatile by at most its binding. Any attraction in DFT's layers is left out, unless single atoms gather into islands. A gas with a calculated vapour pressure counts as volatile above 1e-4 Pa, a sharp switch that can itself start or stop the growth. Only this cycle's own layers lend their curves, so another cycle on this face may crowd the same fragment differently. A molecule that may lie on top of the layer takes almost no room, so one that evaporates slowly can pile up past a layer. A metal complex's saddle is raised as its reactants are, and any other by the mean of its two sides. There are no hydrogen bonds between unlike species, so NH3 and H2O are hindered too much. In 5678 of our rev-vdW-DF2 calculations of a fragment or a saddle in a layer of another, made after this rule was chosen, the mean rise was 0.52 eV, and 0.80 eV by this rule, whose mean error was 0.50 eV (77% of the rises' mean size). 40% of those layers were of O, CO, Cl or F, and 75% on pure metals. A full layer can jam, since a step's products need their whole size in it, which can give a false lack of growth. Growth can be very sensitive to those sizes: making one residue 7% smaller cut one cycle's a hundredfold, and giving fragments that differ only in H their own sizes, in place of one, moved some onsets by over 200 K, in several functionals alike. The model also assumes that H crowds only H, that bare metal atoms crowd only each other, that a co-reactant's own O, N, halogen, Si, B, Al or Zn species crowd only each other (but for O beside a halide or oxide precursor), and that all the rest crowd each other. In DFT's layers those groups do crowd each other. The assumption stands in for a real layer's defects and for reactions on top of it, so the groups' amounts can add up to more than a real face holds. One further run has a single group. Where a layer was calculated in two cells, and its lone fragment binds more strongly in the wider one than in the narrower, that gain is left out, as is any smaller repulsion."}, "checks_against_measurements": ["This model missed our pass mark against published processes (70% of each outcome right, and temperatures within 50 K, better than guessing their median and 75% in order). So did an earlier version, whose cases guided its changes. It ran at its own doses, on flat faces, and is fitted to no case, but wasn't built blind to any. Growth counted, self-limited or not, at any temperature that the paper tried, unless one foreign solid stayed favoured. The figures are rev-vdW-DF2's. Its new cases are too few for a pass. Of 6 processes that grew the metal, it grew it in 3, but all of those are just old cases with one more dose. In 6 that grew an oxide or a nitride, it grew no metal, but nothing else either. For 7 precursors, its temperatures of decomposition were a mean 219 K from the published ones (42% of the absolute temperature; +162 K with its sign), or 120 K (23%; +40 K) if their carbon can become graphite, against 85 K for guessing their median. Many of the published ones are only upper bounds, and one is disputed. On the old cases, which are no test of the changes, it grew the metal in 19 of the 24 that did (RPBE in 4, and rev-vdW-DF2 in 2 if every adsorbate crowds every other), and wrongly in 3 of the 11 that didn't. It was off by 78 K (16%; +58 K) in 18 lowest reported temperatures of growth, against 47 K for guessing, and by 267 K (50%; +255 K) in 8 of decomposition, or 126 K (24%; +37 K) with graphite, against 86 K. Temperatures outside 50 to 650 °C count as those ends, and without graphite 9 of the 15 precursors didn't decompose below 650 °C. Most of the processes that grew the metal burn the ligands of Ru, Rh or Ir, and none confirms the model's growth from a chloride, or of a silicide or an aluminide.", "Against the tabulated enthalpies of 26 whole reactions of 12 precursors (halides, carbonyls and RuO₄), for each molecule of precursor, the mean absolute error was 1.57 eV (47% of the mean size) in rev-vdW-DF2, 1.59 (47%) in r²SCAN+rVV10, 1.94 (57%) in optB88-vdW and 1.76 (52%) in RPBE. Every one was too far uphill in every method, so the methods' spread doesn't show this error. VASP repeated three of them in all but RPBE, and was a further 0.05 to 0.36 eV uphill (2% to 13% of the error). In rev-vdW-DF2, 93 differences between them of over 0.3 eV (5.1 on average) were 15% off, and 95% had the right sign. So rev-vdW-DF2 missed our pass mark (0.5 eV and 15%). For 3 that burn two precursors' ligands, the mean absolute error was 5.53 eV (8.9% of the mean size) in rev-vdW-DF2, 4.46 (7.1%) in r²SCAN+rVV10, 5.67 (9.1%) in optB88-vdW and 4.88 (7.8%) in RPBE. So rev-vdW-DF2 missed our pass mark (the same).", "Against 15 barriers of small molecules on Ru, Rh, Ir and NiAl, derived from measurements (three are those of functionals that match molecular beams, one of them RPBE), the mean absolute error was 0.41 eV (46% of the mean size) in rev-vdW-DF2, 0.50 (55%) in r²SCAN+rVV10, 0.35 (39%) in optB88-vdW and 0.16 (18%) in RPBE. On average rev-vdW-DF2 put the 7 from the gas 0.56 eV (77%) too low, the 5 splittings on the surface 0.29 eV (31%) too low and the 3 recombinations 0.28 eV (22%) too high. In rev-vdW-DF2, 29 differences between them of over 0.2 eV (0.87 on average) were 58% off, and 86% had the right sign. So rev-vdW-DF2 missed our pass mark (0.2 eV and 25%, with differences under 50% off and 85% right in sign). RPBE met it. Trends between faces are barely tested. No measured case had a halogen, a precursor or a large ligand, or was on Mo or a silicide.", "Against 9 binding energies of H, O and small molecules on Ru, Rh and Ir, derived from measurements, the mean absolute error was 0.33 eV (29% of the mean size) in rev-vdW-DF2, 0.49 (43%) in r²SCAN+rVV10, 0.33 (29%) in optB88-vdW and 0.29 (25%) in RPBE. In rev-vdW-DF2, all of them were too strong. RPBE's error is mostly that of NH₃ and two alkanes, which it binds too weakly or not at all. In rev-vdW-DF2, 7 differences between them of over 0.2 eV (0.61 on average) were 25% off, and 100% had the right sign. So rev-vdW-DF2 missed our pass mark (0.2 eV and 25%, with differences under 50% off and 85% right in sign). Trends between faces are barely tested. No measured case had a halogen, a precursor or a large ligand, or was on Mo or a compound."], "this_network": {"fragments": 71, "steps": {"with a saddle": 93, "with no saddle on their lowest proposed path": 3, "with an estimated top": 1, "dropped, since a fragment of theirs falls apart by itself": 5}, "layers": 13}, "how_steps_are_given": "Each functional's list is the reaction energy and the barrier (electronic, in eV), and log10 of the rate constant per second at 200, 300 and 400 °C. All are for the bare face, and count from reactants that lie apart, so crowding changes them. A rate is the constant times each reactant's coverage, and a landing's is for one site at its dose's pressure. The bonds and the prefactor are rev-vdW-DF2's, and the prefactor goes with the electronic barrier at 300 °C. The lists of fastest steps rank only scissions, chosen transfers and desorption, and not additions or most other reverse steps, which may be faster.", "cycle": {"simulation": "rev-vdW-DF2's at 400 °C", "outcome": "no growth of Ir, with solid SiC favoured", "route": "A closed route for one unit of film, which doesn't run at any useful rate. It's pieced together from the commonest steps in any of that simulation's cycles, with a preference for taking up a co-reactant and for ordinary by-products. On balance this route takes up no Si2H6.", "net": {"reaction": "Ir(acac)(CO)2(g) → Ir(s) + 2 CH2CO(g) + 1/2 C2H2(g) + 2 CO(g) + H2(g)", "electronic energy, and free energy at 200, 300 and 400 °C with each gas at 1 bar, in eV": {"rev-vdW-DF2": [5.74, 1.89, 1.21, 0.52], "r²SCAN+rVV10": [6.17, 2.32, 1.64, 0.95], "optB88-vdW": [5.72, 1.87, 1.19, 0.51], "RPBE": [5.23, 1.38, 0.7, 0.01]}, "agreement": "The functionals agree on the sign at 300 °C, where they differ by up to 0.94 eV, or 79% of its mean size.", "by_other_methods": {"about": "Enthalpy at 298 K, partly from measurement. The gases and the solid's free atoms are in each method, in Gaussians, with rev-vdW-DF2's vibrations. The atoms condense by their elements' measured enthalpies of sublimation (CRC Handbook, 2000), and a compound forms from its elements in rev-vdW-DF2. It has no spin–orbit coupling, whose lowering of a heavy atom would put deposition further downhill. No rate or simulation uses it. Against the tabulated enthalpies of 12 reductions of gaseous halides and oxides by H₂, the mean absolute error was 0.46 eV (20% of the mean size) in ωB97M-V, 0.55 (23%) in ωB97M(2) and 0.35 (15%) in CCSD(T). So ωB97M-V missed our pass mark (0.5 eV and 15%). On the 26 reactions by which the slabs' methods were checked, the mean absolute error was 0.72 eV (21% of the mean size) in ωB97M-V, 0.85 (25%) in ωB97M(2) and 0.32 (9.4%) in CCSD(T). On the 3 that burn ligands, the mean absolute error was 1.68 eV (2.7% of the mean size) in ωB97M-V, 1.68 (2.7%) in ωB97M(2) and 0.32 (2.1%) in CCSD(T) (on the 1 that gave a value). No scored case had Rh or Ir.", "enthalpy_at_25_°C_eV": {"CCSD(T)": 4.96, "ωB97M-V": 4.63, "ωB97M(2)": 5.43}}}, "doses": [{"dose": "Ir(acac)(CO)2", "sum": "Ir(acac)(CO)2(g) → Ir(s) + 2 CH2CO(g) + 1/2 C2H2(g) + 2 CO(g) + H2(g)", "steps": [{"step": "Ir(acac)(CO)2(g) → Ir(acac)(CO)2*", "rev-vdW-DF2": [-4.36, 0.0, 3.6, 3.6, 3.6], "r²SCAN+rVV10": [-5.1, 0.0, 3.6, 3.6, 3.6], "optB88-vdW": [-4.24, 0.0, 3.6, 3.6, 3.6], "RPBE": [-1.97, 0.0, 3.6, 3.6, 3.6]}, {"step": "Ir(acac)(CO)2* → Ir(CO)2* + acac*", "rev-vdW-DF2": [-0.71, 0.06, 12.4, 12.5, 12.5], "r²SCAN+rVV10": [-0.69, 0.1, 11.9, 12.1, 12.2], "optB88-vdW": [-0.63, 0.04, 12.6, 12.7, 12.7], "RPBE": [-1.01, 0.0, 13.0, 13.1, 13.1], "bonds_at_the_saddle": "Ir–O 2.85 Å", "log10_prefactor": 13.0}, {"step": "acac* → CH3C(CH)O* + CH3CO*", "rev-vdW-DF2": [-0.55, 0.65, 6.5, 7.7, 8.5], "r²SCAN+rVV10": [-0.6, 0.68, 6.2, 7.4, 8.3], "optB88-vdW": [-0.56, 0.64, 6.7, 7.8, 8.6], "RPBE": [-0.72, 0.66, 6.5, 7.6, 8.5], "bonds_at_the_saddle": "C–C 2.10 Å", "log10_prefactor": 13.4}, {"step": "CH3C(CH)O* → CH3CO* + CH*", "rev-vdW-DF2": [-0.5, 1.0, 2.5, 4.3, 5.5], "r²SCAN+rVV10": [-0.59, 1.05, 2.0, 3.9, 5.2], "optB88-vdW": [-0.44, 1.09, 1.6, 3.5, 4.9], "RPBE": [-0.51, 1.11, 1.4, 3.4, 4.7], "bonds_at_the_saddle": "C–C 1.78 Å", "log10_prefactor": 13.1}, {"step": "Ir(CO)2* → Ir(CO)* + CO*", "rev-vdW-DF2": [-0.34, 0.08, 12.1, 12.2, 12.3], "r²SCAN+rVV10": [-0.41, 0.05, 12.3, 12.4, 12.5], "optB88-vdW": [-0.35, 0.06, 12.2, 12.3, 12.4], "RPBE": [-0.48, 0.05, 12.4, 12.5, 12.5], "bonds_at_the_saddle": "Ir–C 2.37 Å", "log10_prefactor": 12.9}, {"step": "CH3CO* → CH2CO* + H*", "times": "2", "rev-vdW-DF2": [0.04, 1.0, 3.5, 5.1, 6.2], "r²SCAN+rVV10": [0.0, 0.93, 4.3, 5.7, 6.8], "optB88-vdW": [0.1, 1.11, 2.3, 4.1, 5.4], "RPBE": [0.13, 1.13, 2.2, 4.0, 5.3], "bonds_at_the_saddle": "C–H 1.49 Å", "log10_prefactor": 13.9}, {"step": "CH2CO* → CH2CO(g)", "times": "2", "rev-vdW-DF2": [2.22, 2.22, -6.1, -2.2, 0.6], "r²SCAN+rVV10": [2.44, 2.44, -8.5, -4.1, -1.1], "optB88-vdW": [2.17, 2.17, -5.6, -1.8, 0.9], "RPBE": [1.55, 1.55, 1.0, 3.7, 5.6], "log10_prefactor": 17.3}, {"step": "Ir(CO)* → Ir* + CO*", "rev-vdW-DF2": [-0.03, 0.45, 8.0, 8.8, 9.3], "r²SCAN+rVV10": [-0.07, 0.46, 7.9, 8.7, 9.3], "optB88-vdW": [-0.03, 0.46, 7.8, 8.6, 9.2], "RPBE": [-0.01, 0.52, 7.1, 8.1, 8.8], "bonds_at_the_saddle": "Ir–C 2.41 Å", "log10_prefactor": 12.7}, {"step": "CO* → CO(g)", "times": "2", "rev-vdW-DF2": [2.45, 2.45, -9.7, -5.3, -2.3], "r²SCAN+rVV10": [2.71, 2.71, -12.5, -7.6, -4.2], "optB88-vdW": [2.4, 2.4, -9.1, -4.8, -1.9], "RPBE": [2.14, 2.14, -6.4, -2.6, 0.1], "log10_prefactor": 16.2}, {"step": "CH* → C* + H*", "rev-vdW-DF2": [0.05, 0.94, 4.4, 6.0, 7.1], "r²SCAN+rVV10": [-0.08, 0.89, 4.9, 6.4, 7.4], "optB88-vdW": [0.09, 0.99, 3.9, 5.5, 6.7], "RPBE": [0.12, 0.99, 3.9, 5.5, 6.7], "bonds_at_the_saddle": "C–H 1.51 Å", "log10_prefactor": 14.2}, {"step": "2 C* → C2*", "times": "1/2", "rev-vdW-DF2": [-0.08, 1.4, -1.5, 1.1, 2.9], "r²SCAN+rVV10": [0.02, 1.51, -2.7, 0.1, 2.1], "optB88-vdW": [-0.02, 1.4, -1.5, 1.1, 2.9], "RPBE": [0.0, 1.43, -1.9, 0.8, 2.6], "bonds_at_the_saddle": "C–C 2.25 Å", "log10_prefactor": 13.4}, {"step": "C2* + H* → CHC*", "times": "1/2", "rev-vdW-DF2": [-0.2, 0.87, 3.8, 5.4, 6.6], "r²SCAN+rVV10": [-0.09, 0.95, 2.9, 4.7, 6.0], "optB88-vdW": [-0.26, 0.87, 3.8, 5.4, 6.6], "RPBE": [-0.26, 0.87, 3.8, 5.4, 6.6], "bonds_at_the_saddle": "C–H 1.53 Å", "log10_prefactor": 13.1}, {"step": "CHC* + H* → C2H2*", "times": "1/2", "rev-vdW-DF2": [0.36, 0.86, 3.9, 5.5, 6.6], "r²SCAN+rVV10": [0.43, 0.92, 3.3, 5.0, 6.2], "optB88-vdW": [0.29, 0.86, 3.9, 5.5, 6.6], "RPBE": [0.38, 0.87, 3.8, 5.4, 6.6], "bonds_at_the_saddle": "C–H 1.50 Å", "log10_prefactor": 13.1}, {"step": "C2H2* → C2H2(g)", "times": "1/2", "rev-vdW-DF2": [3.42, 3.42, -18.4, -12.2, -7.8], "r²SCAN+rVV10": [3.82, 3.82, -22.6, -15.7, -10.8], "optB88-vdW": [3.21, 3.21, -16.2, -10.4, -6.3], "RPBE": [2.56, 2.56, -9.3, -4.6, -1.4], "log10_prefactor": 17.9}, {"step": "2 H* → H2*, with no saddle by assumption", "note": "Many starts of H2* fell apart as they relaxed on the learned potential PET-MAD, so the simulation lets it split and rejoin with no saddle, beside any path that has one. DFT didn't test that.", "reaction_energy_eV": {"rev-vdW-DF2": 1.48, "r²SCAN+rVV10": 1.76, "optB88-vdW": 1.35, "RPBE": 1.31}}, {"step": "H2* → H2(g)", "rev-vdW-DF2": [0.06, 0.06, 11.6, 11.6, 11.5], "r²SCAN+rVV10": [0.07, 0.07, 11.5, 11.5, 11.4], "optB88-vdW": [0.07, 0.07, 11.4, 11.4, 11.4], "RPBE": [-0.02, 0.0, 12.4, 12.2, 12.1], "log10_prefactor": 12.1}, {"step": "Ir* → Ir(s)", "reaction_energy_eV": {"rev-vdW-DF2": -0.52, "r²SCAN+rVV10": -0.51, "optB88-vdW": -0.49, "RPBE": -0.47}}]}]}, "competing_reactions": {"fastest_steps_of_each_reactant_and_ligand": {"Ir(acac)(CO)2*": [{"step": "Ir(acac)(CO)2* → Ir(acac)(CO)* + CO*", "rev-vdW-DF2": [-0.58, 0.02, 12.5, 12.6, 12.6], "r²SCAN+rVV10": [-0.63, 0.0, 12.7, 12.7, 12.7], "optB88-vdW": [-0.56, 0.01, 12.7, 12.7, 12.7], "RPBE": [-0.76, 0.0, 12.9, 12.9, 12.9], "bonds_at_the_saddle": "Ir–C 2.34 Å", "log10_prefactor": 12.7}, {"step": "Ir(acac)(CO)2* → Ir(CO)2* + acac*", "values": "as above"}, {"step": "Ir(acac)(CO)2* → Ir(CH3C(O)CC(CH3)O)(CO)2* + H*", "rev-vdW-DF2": [-0.46, 1.04, 4.2, 5.9, 7.1], "r²SCAN+rVV10": [-0.48, 1.1, 3.5, 5.3, 6.6], "optB88-vdW": [-0.38, 1.12, 3.3, 5.2, 6.5], "RPBE": [-0.58, 0.93, 5.3, 6.8, 7.9], "bonds_at_the_saddle": "C–H 1.52 Å", "log10_prefactor": 15.0}, {"step": "Ir(acac)(CO)2* → Ir(acac)(CO)2(g)", "rev-vdW-DF2": [4.36, 4.36, -28.1, -20.1, -14.4], "r²SCAN+rVV10": [5.1, 5.1, -36.0, -26.6, -20.0], "optB88-vdW": [4.24, 4.24, -26.9, -19.1, -13.6], "RPBE": [1.97, 1.97, -2.7, 0.9, 3.4], "log10_prefactor": 18.3}], "acac*": [{"step": "acac* → CH3C(O)CC(CH3)O* + H*", "rev-vdW-DF2": [-0.38, 0.55, 8.3, 9.2, 9.8], "r²SCAN+rVV10": [-0.44, 0.57, 8.1, 9.0, 9.7], "optB88-vdW": [-0.37, 0.57, 8.2, 9.1, 9.7], "RPBE": [-0.48, 0.51, 8.8, 9.6, 10.1], "bonds_at_the_saddle": "C–H 1.49 Å", "log10_prefactor": 14.1}, {"step": "acac* → CH3C(CH)O* + CH3CO*", "values": "as above"}], "CO*": [{"step": "CO* → CO(g)", "values": "as above"}, {"step": "CO* → C* + O*", "rev-vdW-DF2": [0.77, 2.07, -9.9, -6.1, -3.5], "r²SCAN+rVV10": [0.7, 2.1, -10.2, -6.4, -3.7], "optB88-vdW": [0.83, 2.17, -11.0, -7.0, -4.3], "RPBE": [1.08, 2.54, -14.8, -10.2, -7.0], "bonds_at_the_saddle": "C–O 1.97 Å", "log10_prefactor": 12.1}]}, "the_precursor_alone": {"about": "One dose and purge of the precursor on the clean face at 400 °C, in rev-vdW-DF2's simulation.", "gases_given_off_less_taken_up_per_nm2": {"CO(g)": 16, "H2(g)": 14, "Ir(acac)(CO)2(g)": -4.5, "CH2CO(g)": 1.8, "C2H2(g)": 0.34, "CH3CHO(g)": 0.13}, "left_on_each_nm2": {"C2*": 5.5}, "one_of_its_routes": "Ir(acac)(CO)2(g) → Ir(s) + 2 CH2CO(g) + 2 CO(g) + 3/2 H2(g) + 1/2 C2*", "steps": [{"step": "Ir(acac)(CO)2(g) → Ir(acac)(CO)2*", "values": "as above"}, {"step": "Ir(acac)(CO)2* → Ir(CO)2* + acac*", "values": "as above"}, {"step": "acac* → CH3C(CH)O* + CH3CO*", "values": "as above"}, {"step": "CH3C(CH)O* → CH3CO* + CH*", "values": "as above"}, {"step": "Ir(CO)2* → Ir(CO)* + CO*", "values": "as above"}, {"step": "CH3CO* → CH2CO* + H*", "times": "2", "values": "as above"}, {"step": "CH2CO* → CH2CO(g)", "times": "2", "values": "as above"}, {"step": "Ir(CO)* → Ir* + CO*", "values": "as above"}, {"step": "CO* → CO(g)", "times": "2", "values": "as above"}, {"step": "CH* → C* + H*", "times": "1/2", "values": "as above"}, {"step": "CH* + C* → CHC*", "times": "1/2", "rev-vdW-DF2": [-0.23, 1.12, 1.4, 3.5, 4.9], "r²SCAN+rVV10": [-0.16, 1.18, 0.8, 3.0, 4.5], "optB88-vdW": [-0.19, 1.12, 1.4, 3.4, 4.9], "RPBE": [-0.15, 1.17, 0.9, 3.0, 4.5], "bonds_at_the_saddle": "C–C 2.28 Å", "log10_prefactor": 13.3}, {"step": "CHC* → C2* + H*", "times": "1/2", "rev-vdW-DF2": [0.2, 1.07, 3.0, 4.9, 6.1], "r²SCAN+rVV10": [0.09, 1.04, 3.3, 5.1, 6.3], "optB88-vdW": [0.26, 1.13, 2.4, 4.3, 5.7], "RPBE": [0.26, 1.14, 2.4, 4.3, 5.6], "bonds_at_the_saddle": "C–H 1.53 Å", "log10_prefactor": 14.3}, {"step": "2 H* → H2*, with no saddle by assumption", "times": "3/2", "values": "as above"}, {"step": "H2* → H2(g)", "times": "3/2", "values": "as above"}, {"step": "Ir* → Ir(s)", "values": "as above"}]}, "by_thermodynamics": {"about": "Each reactant's most favourable overall reaction by itself or with the film, whatever its rate, among the calculated solids and this network's gases, by rev-vdW-DF2's free energy at 300 °C.", "Ir(acac)(CO)2": {"reaction": "Ir(acac)(CO)2(g) → Ir(s) + 13/4 C(s) + 2 CO2(g) + 7/4 CH4(g)", "electronic energy, and free energy at 200, 300 and 400 °C with each gas at 1 bar, in eV": {"rev-vdW-DF2": [-2.57, -4.21, -4.52, -4.82], "r²SCAN+rVV10": [-2.59, -4.23, -4.54, -4.84], "optB88-vdW": [-2.44, -4.08, -4.39, -4.69], "RPBE": [-2.17, -3.81, -4.12, -4.43]}, "agreement": "The functionals agree on the sign at 300 °C, where they differ by up to 0.42 eV, or 10% of its mean size."}, "Si2H6": {"reaction": "6 Ir(s) + Si2H6(g) → 2 Ir3Si(s) + 3 H2(g)", "electronic energy, and free energy at 200, 300 and 400 °C with each gas at 1 bar, in eV": {"rev-vdW-DF2": [-3.38, -4.38, -4.56, -4.74], "r²SCAN+rVV10": [-3.64, -4.63, -4.82, -5.0], "optB88-vdW": [-3.03, -4.03, -4.21, -4.39], "RPBE": [-3.05, -4.04, -4.22, -4.41]}, "agreement": "The functionals agree on the sign at 300 °C, where they differ by up to 0.61 eV, or 14% of its mean size."}}, "decomposition_in_the_gas": {"method": "Single points in Gaussian bases in our DFT code, on PBE0-D3(BJ) structures, for the single steps that a search with the learned potential OrbMol-v2 found likeliest. Saddles have transition-state theory's rates, and bonds that break without one a ceiling, from rejoining at every collision. The rates are for 10 Pa of the vapour in 100 Pa of N2, and are forward ones alone, so less is lost where the products rejoin. Surfaces, chains and routes of several steps aren't counted, and can be far faster. Against 5 measured rates of silanes' and aluminium alkyls' eliminations at high pressure, the rates were off by a mean factor of 18.1 in ωB97M-V, 19.8 in PBE0-D3(BJ) and 86.0 in r²SCAN-D4. As free-energy barriers, in ωB97M-V, 8 differences between them of over 0.2 eV (0.68 on average) were 29% off, and 100% had the right sign. So ωB97M-V missed our pass mark (tenfold, with differences under 50% off and 85% right in sign). No transition metal's rate was checked, nor the slowing at low pressure. These rates aren't in the simulation.", "Ir(acac)(CO)2": {"fastest_at_400_°C": "Ir(acac)(CO)2 → Ir(acac)(CO) + CO", "log10 of a ceiling on the calculated channels' forward rate per second at 200, 300 and 400 °C": {"ωB97M-V": [-11.7, -6.4, -2.7], "PBE0-D3(BJ)": [-14.8, -9.0, -5.0], "r²SCAN-D4": [-15.8, -9.8, -5.7], "ωB97M(2)": [-13.8, -8.1, -4.2], "CCSD(T)": [-12.9, -7.4, -3.6]}}, "Si2H6": {"fastest_at_400_°C": "Si2H6 → SiH4 + SiH2", "doubts": ["Some of these results are doubtful; see the notes after them."], "log10 of the calculated channels' forward rate per second at 200, 300 and 400 °C": {"ωB97M-V": [-7.6, -3.8, -1.2], "PBE0-D3(BJ)": [-9.8, -5.4, -2.5], "r²SCAN-D4": [-9.9, -5.5, -2.6], "ωB97M(2)": [-8.0, -4.1, -1.5], "CCSD(T)": [-8.0, -4.1, -1.5]}, "notes_on_the_results": {"doubts": ["This molecule is one of the check's. At 327 °C and high pressure, ωB97M-V's rate for single molecules is 25 times too fast."]}}}}, "simulated_growth": {"about": "Simulated every 25 °C. Growth is the metal's atoms a nm² in the last cycle, and counts from 0.15. It's unlimited, as in chemical vapour deposition, if it's over 30 or if a dose of the precursor by itself still deposits over a quarter as much after 200 to 1,900 s of it, on the shared steps, which lack any traps or routes that this cycle's add. That deposit may then still be changing, by tenfold or more. What one reactant deposits otherwise is named at about that share, and etching is a net loss of the metal. Such rates assume an endless supply of gas. Self-limited growth needn't be saturated, since the cycle may clear the residues that stop a reactant by itself. A window is where growth is self-limited, the metal's share of the deposit is within 9 at.% of the film's, the precursor doesn't go on depositing with its residues, and no foreign solid is named. One is named only if it's favoured at the end of every dose (in unlimited growth, of the precursor's), among the elements and the incomplete set of compounds, nearly all binary, that were calculated. The face also has to hold over one atom a nm² of each of its foreign elements, even if only in whole ligands, so a solid may be favoured within a window too. Of several, the one that gains most for each of its atoms is named, though another may be more stable. All four functionals put every checked deposition from a halide, a carbonyl or RuO4 too far uphill, by about half of its enthalpy's mean size, so a lack of growth, or etching, may be false even where they agree.", "doubt": "In the model all sites are alike, and each fragment and top has the best place that was found, so on this face every site can act as the step's edge, and the terraces have no paths of their own. As the precursor lands, a ligand already lets go of much of its hold on the metal, so its binding includes that, and its first barriers aren't those of the whole molecule. Whether a search finds such a form is partly chance, and can make similar precursors' binding differ by over 2 eV. The precursor's carbon has no sink in the model's main runs, so any that stays shuts the face, and limits the growth by assumption. A lack of deposition by the precursor alone, or a window's upper end, is therefore no sign that it's stable. In the other limit, if its carbon can also become graphite with no barrier, which may be too easy, the precursor alone first goes on depositing at 200 °C in rev-vdW-DF2. Only bare C atoms and chains become graphite, so any other fragments can jam the face, and delay that by over 100 K.", "rev-vdW-DF2": {"outcomes": {"50 to 600 °C": "no growth of Ir, with solid SiC favoured", "625 to 650 °C": "unlimited growth, with solid SiC favoured"}, "°C": [100, 150, 200, 250, 300, 350, 400], "Ir in a cycle": [0, 0, 0, 0, 0, 0.0052, 0.01], "Ir from the precursor alone, with no sink for its carbon": [0, 0, 0, 0.0083, 0, 0.0052, 0.01], "Ir from the precursor alone, if its residues can form solids, and its carbon graphite, with no barrier": [0, 0.021, 5.5, 8.6, 17, 120, 1000], "C left in broken ligands by its first dose": [11, 19, 18, 14, 11, 11, 11], "at_400_°C_where_the_cycles_give_no_growth": {"left_on_each_nm2": {"Si*": 17, "C2*": 5.6}, "most_limiting_step": "C2H2* → C2H2(g), in the dose and purge of Ir(acac)(CO)2. Its barrier on the bare face is 3.42 eV. Made ten times faster both ways, it raises the growth a few cycles later from 0.01 to 3.1, the most of 20 tried that pile up no residue. Over the last 20 of 200 more cycles the mean growth is 3.1 with that haste, and 0.0093 without."}}, "r²SCAN+rVV10": {"outcomes": {"50 to 525 °C": "no growth of Ir, with solid SiC favoured", "550 to 650 °C": "unlimited growth, with solid SiC favoured"}, "°C": [100, 150, 200, 250, 300, 350, 400], "Ir in a cycle": [0.0091, 0, 0, 0.0097, 0, 0.0074, 0.018], "Ir from the precursor alone, with no sink for its carbon": [0.011, 0, 0, 0.0056, 0.016, 0.0093, 0.019], "Ir from the precursor alone, if its residues can form solids, and its carbon graphite, with no barrier": [0.012, 0, 0.024, 5.7, 9.2, 27, 180], "C left in broken ligands by its first dose": [9.6, 12, 19, 18, 14, 12, 13], "at_400_°C_where_the_cycles_give_no_growth": {"left_on_each_nm2": {"Si*": 17, "C2*": 6.8}, "most_limiting_step": "C2H2* → C2H2(g), in the dose and purge of Ir(acac)(CO)2. Its barrier on the bare face is 3.82 eV. Made ten times faster both ways, it raises the growth a few cycles later from 0.018 to 3.9, the most of 20 tried that pile up no residue. Over the last 20 of 200 more cycles the mean growth is 7.7 with that haste, and 0.018 without."}}, "optB88-vdW": {"outcomes": {"50 to 200 °C": "no growth of Ir, with solid SiC favoured", "225 to 650 °C": "unlimited growth, with solid SiC favoured"}, "°C": [100, 150, 200, 250, 300, 350, 400], "Ir in a cycle": [0, 0, 0.067, 0.32, 1.9, 8.1, 25], "Ir from the precursor alone, with no sink for its carbon": [0, 0, 0.028, 0.29, 2.6, 8.1, 25], "Ir from the precursor alone, if its residues can form solids, and its carbon graphite, with no barrier": [0, 0, 0.03, 8.1, 15, 42, 290], "still_changing_in_the_last_cycle": "200 °C", "C left in broken ligands by its first dose": [12, 20, 19, 13, 12, 11, 11], "at_200_°C_where_the_cycles_give_no_growth": {"left_on_each_nm2": {"Si*": 16, "CH3C(CH)O*": 3.6, "C2*": 1.2, "CHC*": 0.57}, "most_limiting_step": "None was confirmed. Making C2H2* → C2H2(g) ten times faster both ways raises the growth a few cycles later from 0.064 to 0.2, the most of 18 tried that pile up no residue, but that gain fades. Over the last 20 of 200 more cycles the mean growth is 0.051 with that haste, and 0.036 without. No other step was followed so long."}}, "RPBE": {"outcomes": {"50 to 650 °C": "no growth of Ir, with solid Ir3Si4 favoured"}, "°C": [100, 150, 200, 250, 300, 350, 400], "Ir in a cycle": [0, 0, 0, 0, 0, 0, 0], "Ir from the precursor alone, with no sink for its carbon": [0, 0, 0, 0, 0, 0, 0], "Ir from the precursor alone, if its residues can form solids, and its carbon graphite, with no barrier": [0, 0, 2.6, 7.0, 36, 780, 11000], "C left in broken ligands by its first dose": [8.7, 14, 15, 12, 11, 11, 11], "at_400_°C_where_the_cycles_give_no_growth": {"left_on_each_nm2": {"Si*": 16, "C2*": 5.5}, "most_limiting_step": "Ir(acac)(CO)2* → Ir(CO)2* + acac*, in the dose and purge of Ir(acac)(CO)2. Its barrier on the bare face is 0.00 eV. Made ten times faster both ways, it raises the growth a few cycles later from 0.00018 to 0.0012, the most of 23 tried that pile up no residue. Over the last 20 of 200 more cycles the mean growth is 0.00075 with that haste, and 0.00012 without."}}, "rev-vdW-DF2, if every adsorbate crowds every other": {"50 °C": "no growth of Ir, with solid IrSi favoured", "75 to 275 °C": "no growth of Ir, with solid C favoured", "300 to 650 °C": "no growth of Ir, with solid IrSi favoured"}}, "one_simulated_cycle": {"about": "Cycle 100 of rev-vdW-DF2's simulation at 400 °C, on each nm². Only the largest amounts are given.", "doses": [{"dose": "Ir(acac)(CO)2", "gases_given_off_less_taken_up": {"CO(g)": 0.036, "H2(g)": 0.018, "C2H2(g)": 0.013, "Ir(acac)(CO)2(g)": -0.01}, "left_after_its_purge": {"Si*": 17, "C2*": 5.6}}, {"dose": "Si2H6", "gases_given_off_less_taken_up": {}, "left_after_its_purge": {"Si*": 17, "C2*": 5.6}}]}, "simulated_window_up_to_400_°C": {"rev-vdW-DF2": "none", "r²SCAN+rVV10": "none", "optB88-vdW": "none", "RPBE": "none", "agreement": "No functional has one.", "rev-vdW-DF2, if every adsorbate crowds every other": "none"}}